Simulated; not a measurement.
{"formula": "Pb3Bi2S6", "space_group": "Cmcm", "property": "the elastic constants, and the bulk, shear and Young's moduli", "method": {"name": "small strains, starting from the crystal as relaxed in vdW-DF2", "program": "VASP 6.6.1", "run_in": "vdW-DF2", "as_run": ["VASP strained the relaxed crystal, in vdW-DF2."], "in_general": "The cell is strained slightly along each independent direction, its atoms are relaxed, and the elastic constants are read from the stresses, in the ground state's own method and magnetic order. The moduli are Hill's means for a dense polycrystal at 0 K. They say how a perfect crystal gives at first, and nothing of when it yields or breaks. Our DFT code, VASP or ABINIT gives the forces and stresses, and our own scripts fit the constants to them. Outside our DFT code they also relax the atoms, and they correct VASP's stress for its cutoff.", "caveats": ["The real crystal has Pb and Bi mixed almost equally on two sites. This is an ordered model of it, with Bi on the one that it seems to prefer."]}, "notes": ["VASP strained the relaxed crystal, in vdW-DF2."], "caution": "Some of these results are doubtful; see the notes after them.", "structure": {"cell": {"a": 4.241, "b": 14.048, "c": 21.445}, "sites": [["Pb", "4c", 0, 0.1758, 0.25], ["Bi", "8f", 0, 0.0884, 0.6348], ["Pb", "8f", 0, 0.3612, 0.547], ["S", "4a", 0, 0, 0], ["S", "4c", 0, 0.8211, 0.25], ["S", "8f", 0, 0.2758, 0.1], ["S", "8f", 0, 0.4552, 0.6647]], "relaxed_in": "vdW-DF2", "starting_structure": "a guess, made by exchanging Pb and Bi on two sites of an entry of the Crystallography Open Database"}, "values": {"bulk_modulus_in_GPa": null, "shear_modulus_in_GPa": null, "Young's_modulus_in_GPa": null}, "notes_on_the_results": {"notes": ["Stiffness: a strain of about 1% moves atoms by up to 0.36 Å, too far for the stresses to be taken as linear in it, so there are no reliable elastic constants. The crystal is very soft along that motion, or unstable. Atoms of the site Pb1 move furthest, one of them roughly along a, under the strain ε₃ = +1%, ε₆ = −1.5% (x along a and y in the plane of a and b).", "A linear fit to the stresses all the same gives, in GPa, C₁₁ = 75.5, C₁₂ = 28.9, C₁₃ = 19.8, C₂₂ = 65.3, C₂₃ = 23.4, C₃₃ = 54.9, C₄₄ = −5.4, C₅₅ = 7.6, C₆₆ = 18.2 (atoms relaxed under strains of about 1%, x along a and y in the plane of a and b). By those the crystal would be mechanically unstable. These numbers may be far off, and don't count as results."]}, "run_times": {"this_calculation": ["The learned potential PET-OMat, finite-difference Hessian to precondition DFT's relaxation, 6 runs (22 atoms): 12 to 16 s each on 4 vCPUs (AMD EPYC), summing to 84 s.", "VASP, vdW-DF2 relaxation in a fixed cell for the elastic constants, 6 runs (22 atoms, 80 k-points): from 32 min (6 steps) to 75 min (13 steps) on 32 vCPUs, summing to 4.9 h.", "Together these used 156 vCPU-hours."]}}